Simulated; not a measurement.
{"formula": "SrAu", "space_group": "Pnma", "property": "Bader charges", "method": {"name": "r²SCAN, with Bader's analysis of the density", "program": "our DFT code", "known_error": "In our tests on over 100 crystals, our DFT code's and VASP's mean charges of an element differed by 0.01 e in the median, and by about 0.3 e at most, in perchlorates, where our DFT code's match a calculation with all the electrons."}, "notes": ["A Bader charge is not an oxidation state: in a salt it's usually smaller, and in an alloy it also counts how the atoms share the space.", "Our own script averages the atoms' charges, and gives any maximum of the density on a bond between two like atoms of a non-metal or metalloid to those atoms.", "Electrons between the atoms, as in an electride, count as an atom's unless the density has a maximum there.", "The values leave out spin–orbit coupling."], "values": {"mean_charges_e": {"Sr": 1.35, "Au": -1.35}, "mean_basin_volumes_Å3": {"Sr": 21.1, "Au": 37.6}}, "structure": {"cell": {"a": 8.036, "b": 4.73, "c": 6.179}, "sites": [["Sr", "4c", 0.1817, 0.25, 0.1343], ["Au", "4c", 0.0388, 0.25, 0.6342]], "relaxed_in": "r²SCAN", "starting_structure": "a calculated one from the Alexandria database"}, "ground_state": {"method": "r²SCAN", "program": "our DFT code", "energy_above_hull_meV_per_atom": 0, "magnetic_order": "none"}, "run_times": {"this_property": ["Our DFT code, r²SCAN single point with Bader charges (8 atoms, 378 k-points): 39 s on 4 vCPUs (Intel Xeon)."]}}